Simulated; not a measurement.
{"material": "amorphous Zn₅₇Sn₄₃ oxide", "nominal_atomic_percent": {"O": 58.85, "Sn": 17.7, "Zn": 23.46}, "how_its_cells_were_made": "The learned potential PET-MAD-S 1.6 cooled 6 melts of about 102 atoms (starting temperature 2900 to 3500 K) at 64 to 78 K/ps, with its pressure corrected to DFT's, to 45% of their starting temperature, and then to 300 K in a few ps. VASP, in r²SCAN+rVV10 without spin, then relaxed each glass's atoms and volume at 0 K. Springs kept the hot anions from pairing. So fast a quench leaves more disorder than a real glass has, and the composition may really crystallise or unmix.", "cell": "Number 3 of 6. One cell's values scatter about the glass's.", "atoms_in_the_cell": {"O": 60, "Sn": 18, "Zn": 24}, "structure": {"method": "A learned potential's quench, last relaxed in r²SCAN+rVV10 by our DFT code.", "cubic_cell_side_angstrom": 10.746, "positions_angstrom": {"O": [[5.73, 6.17, 7.54], [7.14, 3.87, 1.99], [2.78, 7.47, 4.54], [6.85, 3.69, 7.35], [4.08, 1.56, 2.74], [0.67, 7.28, 8.08], [5.69, 8.92, 7.66], [5.05, 9.08, 4.52], [0.52, 5.57, 9.97], [1.1, 3.86, 1.27], [7.39, 9.27, 9.61], [9.9, 0.71, 4.12], [6.93, 1.06, 3.45], [9.2, 1.85, 1.29], [4.53, 10.06, 10.17], [2.9, 0.58, 8.21], [4.45, 4.49, 2.11], [1.79, 2.35, 5.75], [9.68, 4.57, 7.54], [4.57, 7.09, 2.11], [2.91, 8.96, 6.77], [5.56, 1.29, 8.4], [6.39, 4.32, 10.22], [2.86, 7.88, 9.83], [8.6, 9.87, 1.42], [6.7, 0.7, 6.15], [8.28, 1.27, 8.96], [6.3, 1.5, 0.58], [9.22, 3.73, 10.18], [1.85, 6.23, 2.35], [2.98, 6.23, 7.12], [5.65, 7.11, 10.42], [10.36, 9.84, 9.45], [8.63, 9.95, 7.15], [4.2, 3.69, 7.19], [9.9, 6.06, 2.63], [0.37, 1.8, 9.16], [8.49, 6.88, 10.07], [3.74, 5.06, 10.13], [8.07, 5.56, 4.95], [2.08, 10.6, 4.42], [8.35, 7.07, 7.52], [0.9, 5.51, 5.6], [9.4, 1.9, 6.54], [7.96, 8.48, 4.28], [1.81, 4.06, 8.27], [10.08, 3.76, 4.09], [10.55, 8.06, 5.36], [0.11, 7.95, 0.45], [5.29, 6.41, 4.7], [4.18, 1.16, 5.56], [5.9, 9.22, 1.87], [0.06, 9.2, 2.92], [5.83, 3.43, 4.89], [0.91, 0.92, 1.25], [2.93, 4.28, 4.4], [3.14, 2.1, 10.71], [7.16, 6.49, 2.23], [0.56, 10.54, 6.7], [2.92, 9.38, 1.76]], "Sn": [[6.96, 10.62, 8.07], [0.04, 2.58, 0.21], [5.88, 5.5, 1.04], [2.46, 0.32, 6.33], [9.09, 8.78, 10.6], [9.79, 6.1, 8.7], [9.99, 0.51, 8.0], [5.51, 2.28, 6.62], [2.4, 4.27, 6.39], [1.52, 7.42, 6.18], [6.28, 7.89, 3.36], [2.31, 5.95, 9.08], [7.66, 2.87, 0.28], [6.76, 7.48, 8.74], [3.56, 5.92, 3.42], [10.08, 0.22, 2.21], [6.42, 5.11, 5.89], [4.42, 8.53, 0.62]], "Zn": [[1.38, 8.15, 1.95], [2.29, 2.27, 8.92], [8.71, 8.33, 6.1], [0.69, 4.99, 3.49], [3.76, 9.52, 8.51], [5.55, 0.18, 4.46], [6.87, 0.1, 1.74], [1.12, 8.69, 9.6], [8.39, 4.91, 3.09], [4.6, 7.9, 6.16], [2.84, 0.74, 1.48], [0.21, 5.83, 1.05], [8.6, 3.06, 8.01], [5.14, 4.58, 8.72], [9.57, 7.73, 3.46], [10.69, 2.28, 5.13], [3.05, 3.84, 0.83], [3.1, 2.27, 4.16], [3.24, 9.26, 3.72], [4.78, 1.26, 10.16], [8.21, 1.07, 5.02], [0.23, 9.92, 4.82], [9.73, 4.88, 5.68], [5.76, 2.71, 2.96]]}}, "density": {"method": "The volume that VASP's r²SCAN+rVV10 gave after the learned potential's quench.", "known_error": "It was 4% from the measured density (root mean square) in 45 oxide glasses and dense films.", "g_per_cm3": 6.24}, "thermal_conductivity": {"method": "Calculated by the harmonic theory of Allen and Feldman, in r²SCAN+rVV10 without spin, by our plane-wave PAW DFT code. That relaxed the cell's atoms again at its volume, to 0.003 eV/Å, and found its force constants by perturbation theory, at 500 eV and Γ. They were interpolated to 4×4×4 wavevectors, with the long-ranged forces of the Born charges. A mode's diffusivity sums its couplings to the others by the heat flux, and we gave that sum's delta function a Gaussian's standard deviation of 0.98 meV, which is four spacings of the lower half of the modes. The modes have Bose–Einstein statistics, and the structure is frozen at every temperature. Anharmonicity, the long free paths of sound waves, any electrons' heat and a film's interfaces are left out.", "known_error": "It usually reads low, and it failed its check on films. For about 55 bulk oxide glasses at room temperature, it gave a median 0.8 of the measured value, and 0.65 to 1.1 for eight in ten. About a quarter of those were measured as diffusivities, which we multiplied by our own heat capacities. For 19 oxide and nitride films the median was 0.8 too, but that range was 0.5 to 1.6, and it predicted the changes between one laboratory's films no better than assuming none. In–Zn and In–Ga–Zn oxides read 0.45 to 0.75, and no oxide of Hf or Zr could be checked. Other temperatures are nearly unchecked, and the cold values can be much lower still, as Si₃N₄'s was at 100 K.", "at_300_k_w_per_m_k": 0.835, "along_x_y_and_z_at_300_k_w_per_m_k": [0.885, 0.791, 0.829], "by_temperature_w_per_m_k": {"100 K": 0.474, "150 K": 0.619, "200 K": 0.719, "250 K": 0.788, "300 K": 0.835, "400 K": 0.893, "500 K": 0.924, "600 K": 0.943}}, "dielectric_response": {"method": "Perturbation theory in r²SCAN+rVV10 by our DFT code, on a shifted 2×2×2 mesh, with the ions' part from the harmonic modes at Γ. One soft mode can dominate that part in a cell.", "known_error": "These weren't themselves checked against measurements. In 356 oxide cells both constants were a median 2% above those of a method in VASP, whose static constant erred by about 25% against measured oxides. That one was 1.6 to 1.8 times too high for five of nine films with much La or Zr, and only 0.4 to 0.6 of the four highest measured constants, those of Nb₂O₅, SrTa₂O₆, LaLuO₃ and a bismuth borate.", "electronic_dielectric_constant": 4.3, "static_dielectric_constant": 16.0, "mean_born_charges_e": {"O": -2.07, "Sn": 3.97, "Zn": 2.19}}, "run_times": ["r²SCAN+rVV10 relaxation, perturbation theory with a field and Allen–Feldman sums in our DFT code (102 atoms): 558 s on 16 vCPUs (AMD EPYC)."]}